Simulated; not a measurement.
{"formula": "Pa(SO4)2F", "space_group": "P-3m1", "property": "effective masses", "method": {"name": "r²SCAN without spin–orbit coupling or phonons, as the bare bands' conductivity masses, averaged over each edge's carriers at 300 K", "program": "The DFT code and BoltzTraP2 26.3.1"}, "notes": ["A carrier's mass is the harmonic mean over directions.", "The distance to the next band is the least at one k-point, among the states within 0.1 eV of the edge.", "In reality an actinide's 5f bands are much changed by spin–orbit coupling and by correlation, which are left out, so the figures for any edge that is made of them are only a rough guide.", "The remaining notes are on the crystal's structure and ground state.", "Few compounds of Pa have been made, so a missing competing phase is likelier than usual.", "Where empty 5f levels set the gap, that in r²SCAN can be far narrower than a hybrid functional's, and we haven't tested it against measurement.", "With spin–orbit coupling a gap in r²SCAN is usually too narrow, so it needn't be nearer the real one than the gap without."], "caution": "Some of these results are doubtful; see the notes after them.", "structure": {"cell": {"a": 6.013, "c": 4.656}, "sites": [["Pa", "1a", 0, 0, 0], ["S", "2d", "1/3", "2/3", 0.2924], ["O", "2d", "1/3", "2/3", 0.5989], ["O", "6i", 0.2009, 0.7991, 0.1731], ["F", "1b", 0, 0, 0.5]], "relaxed_in": "r²SCAN", "starting_structure": "a calculated one from the Alexandria database"}, "values": {"electron_mass_mₑ": 5.3, "electron_masses_by_direction_mₑ": {"in the ab plane": 7.2, "along c": 3.4}, "electron_density_of_states_mass_mₑ": 9.8, "effective_density_of_conduction_states_at_300_K_per_cm3": 7.8e+20, "conduction_bottom_at": "L", "distance_to_the_next_conduction_band_eV": 0.0, "hole_mass_mₑ": 4.5, "hole_masses_by_direction_mₑ": {"in the ab plane": 3.4, "along c": 14}, "hole_density_of_states_mass_mₑ": 15, "effective_density_of_valence_states_at_300_K_per_cm3": 1.5e+21, "valence_top_at": "L", "distance_to_the_next_valence_band_eV": 0.01}, "ground_state": {"method": "r²SCAN", "program": "dft", "energy_above_hull_meV_per_atom": 0, "magnetic_order": "none"}, "notes_on_the_results": {"on_the_method": {"known_error": "We have no test on bands as narrow as its electrons' and holes', whose masses depend strongly on the functional, and whose real carriers often hop as small polarons."}}, "run_times": {"this_property": ["r²SCAN single point with band energies, 2 runs (12 atoms, 80 k-points): 13 s (bands at 1 k-point) and 17 s (bands at 53 k-points) on 4 vCPUs (Intel Xeon).", "r²SCAN single point with band energies, 4 runs (12 atoms, 80 k-points): from 4 s (bands at 188 k-points) to 10 s (bands at 320 k-points) on 16 vCPUs, summing to 31 s.", "BoltzTraP2, band interpolation and Boltzmann transport (12 atoms, 10 bands, 485 irreducible k-points): 12 s on 4 vCPUs (AMD EPYC).", "Together these used 11 vCPU-minutes."]}}